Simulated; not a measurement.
{"formula": "C7H7NO6Zn", "space_group": "C2/c", "property": "lattice thermal conductivity", "of": {"temperature_K": 600}, "method": {"name": "the phonons' Boltzmann equation with three-phonon, four-phonon and isotope scattering, and wave-like tunnelling between branches, on forces from r²SCAN+rVV10", "program": "The DFT code, phono3py 4.13 and FourPhonon 1.3, with our own scripts for the force constants", "known_error": "In our tests near 300 K, some in PBEsol, crystals that were too anharmonic for this method or had imaginary modes came out at 0.3 to 4 times the measured value."}, "notes": ["An element's sites are numbered in the order in which the structure lists them.", "Wavevectors q are in the reciprocal axes of the conventional cell.", "The remaining notes are on the crystal's structure and ground state.", "The gap in r²SCAN+rVV10 is typically 20 to 30% too narrow, by our tests."], "caution": "Some of these results are doubtful; see the notes after them.", "values": {"conductivity_W_per_m_K": null}, "structure": {"cell": {"a": 9.986, "b": 11.892, "c": 7.042, "beta": 106.44}, "sites": [["N", "4e", 0, 0.1577, 0.25], ["H", "4e", 0, 0.8327, 0.25], ["H", "8f", 0.0735, 0.4019, 0.6216], ["H", "8f", 0.1101, 0.2743, 0.6042], ["H", "8f", 0.1964, 0.1493, 0.2112], ["Zn", "4e", 0, 0.3428, 0.25], ["C", "4e", 0, 0.9238, 0.25], ["C", "8f", 0.1108, 0.0999, 0.2318], ["C", "8f", 0.1171, 0.017, 0.7371], ["C", "8f", 0.246, 0.0779, 0.7282], ["O", "8f", 0.0395, 0.3324, 0.548], ["O", "8f", 0.1424, 0.4773, 0.2527], ["O", "8f", 0.2413, 0.1823, 0.7034]], "relaxed_in": "r²SCAN+rVV10", "starting_structure": "a measured one from the Crystallography Open Database"}, "ground_state": {"method": "r²SCAN+rVV10", "program": "dft", "energy_above_hull_meV_per_atom": 139, "magnetic_order": "none"}, "notes_on_the_results": {"notes": ["The conductivity isn't settled, since the calculation gives its phonons a mean width of 24.5% of their frequencies, counting none as over 100%, which is too wide for the method, whose limit is 8%. That width may be the method's error, since the crystal has stiff bonds, with phonons up to 3416 cm⁻¹, and where such bonds swing, as in a molecular ion, this method can overstate four-phonon scattering. Without four-phonon scattering, whose calculated rates are unsure once they are so high, the mean width would be 5.7%. The fitted force constants give no imaginary phonon.", "Much of the heat would pass by tunnelling between modes, which this method overestimates in a crystal of weakly bound layers, chains or molecules. The solution itself came to 1.59 W/(m K), as a mean over directions. That and the figures below may be far off, and count as no values. In our tests, crystals that were too anharmonic mostly came out at 0.4 to 0.9 times their measured conductivities, but CuI at 4 times. The force constants were fitted to the forces in 70 randomly displaced supercells, with Born charges found by perturbation theory with r²SCAN.", "By direction, the solution came to 1.83 W/(m K) along a, 2.29 along b and 0.68 along c, and its principal values are 0.63, 1.84 and 2.29. The lowest lies 5° from the normal to a and b. The lowest isn't settled, since much of it is tunnelling between modes, which this method overestimates across weakly bound layers or chains.", "The heat capacity is 3.06 MJ/(m³ K). In displacements as large as classical thermal motion's, the cubic forces are 19% of the harmonic ones. The strongest bonds set that figure, which says little of a loosely held atom. Over all the modes, most of which carry little heat, the phonons' widths are on average 24.5% of their frequencies, and would be 5.7% without four-phonon scattering. Four-phonon collisions make 51% of the scattering of those that carry the heat.", "Half of the heat is carried by phonons below 52 cm⁻¹, and nine tenths below 255, in a spectrum that reaches 3416 and whose widest gap runs from 1682 to 3193. Half is carried by free paths of over 2.2 nm, in modes that hold 0.70% of the heat capacity. Half is carried by phonons that are faster than 2.2 km/s, and half by those that live longer than 0.81 ps. These medians follow whichever modes still carry the heat, so more scattering can raise them.", "By frequency, in steps of 50 cm⁻¹ from zero, the shares of the heat are 48, 31, 4, 5, 3, 1, 1, 2 and 4%, with 3% above 450. By branch, counted from the lowest at each wavevector, the first 6 carry 31, 23, 8, 6, 4 and 2%, and the other 126 together 25%.", "These are the 8 modes with the largest shares of the heat on this mesh of 90 wavevectors, each with its number of equivalent wavevectors, its frequency, speed and lifetime, and their joint share: branch 2 at q = (0, 0, 1/5), ×2, 24 cm⁻¹, 2.3 km/s, 6.8 ps, 5.9%; branch 1 at q = (0, 0, 1/5), ×2, 16 cm⁻¹, 1.6 km/s, 9.9 ps, 4.5%; branch 1 at q = (1/3, 0, −1/5), ×2, 27 cm⁻¹, 2.2 km/s, 4.6 ps, 4.3%; branch 1 at q = (0, 1/3, 1/5), ×4, 32 cm⁻¹, 2.4 km/s, 2.5 ps, 4.0%; branch 2 at q = (0, 1/3, 0), ×2, 34 cm⁻¹, 3.2 km/s, 2.1 ps, 3.4%; branch 1 at q = (0, 1/3, 0), ×2, 21 cm⁻¹, 2.5 km/s, 3.3 ps, 3.2%; branch 1 at q = (1/3, 1/3, −1/5), ×4, 33 cm⁻¹, 2.1 km/s, 2.3 ps, 3.1%; branch 1 at q = (1/3, 0, 0), ×2, 23 cm⁻¹, 2.4 km/s, 2.5 ps, 2.9%. The modes nearest Γ also stand for the longer waves that the mesh misses, so their shares, and those of the lowest frequencies, depend on the mesh. The four-phonon rates are sampled at random, so the lifetime and share of a mode that is scattered mostly that way can be far off.", "It would be 25% higher without four-phonon scattering, the same with one isotope of each element, and the same by relaxation times. Tunnelling between modes gives 85% of it, or 1.3 W/(m K), which is left out of the shares of the heat above. Our own correction for the longest sound waves, which phono3py's mesh samples poorly, gives 3% of the conductivity. In grains of 100 nm, whose walls scatter every phonon, it is 1.57 W/(m K), or 99% as much. That includes 1.3 W/(m K) of tunnelling, which was calculated again with the walls' scattering added to the modes' widths. Of the heat in those grains, tunnelling aside, half is carried below 53 cm⁻¹ and nine tenths below 265, and the lowest three branches carry 60%. Tunnelling isn't calculated again for the mean values without four-phonon scattering and with one isotope of each element, but is held at 1.3 W/(m K).", "By the fitted force constants, the lowest optical mode at Γ is 46 cm⁻¹, moving the atoms mostly along a, with 40% of its kinetic energy on Zn, 28% on C and 24% on O (11% on O3 and 11% on O2); and the lowest mode of the waves that double the cell, at q = (0, 0, 1/2), is 38 cm⁻¹, moving the atoms mostly along a, with 32% of its kinetic energy on C, 32% on O (12% on O2 and 12% on O3) and 29% on Zn. Under 40 cm⁻¹ the fit can be off by tens of cm⁻¹, and can hide a weak instability. A mode can be low because its atoms are heavy, so these shares needn't show which atom is held most loosely.", "At 600 K its phonons are strongly damped. Heat then also shifts their frequencies, which is left out, and can change the value by a third or more. The widths and the four-phonon share may be too high, and the conductivity too low, since the crystal has stiff bonds, with phonons up to 3416 cm⁻¹, and where such bonds swing, as in a molecular ion, this method can overstate four-phonon scattering. Hydrogen's zero-point motion is large, and its effect on the force constants is left out. In our test, r²SCAN gave LiH 1.5 times its measured conductivity, and NaH 3 times a pressed pellet's.", "A separate calculation of its harmonic spectrum, by frozen waves, found no imaginary mode at its own wavevectors."]}, "run_times": {"this_property": ["Drawing of randomly displaced supercells: 8 s on 4 vCPUs (AMD EPYC).", "r²SCAN+rVV10 single point, 74 runs: from 6 s (176 atoms, 2 k-points) to 32 s (220 atoms, 4 k-points) on 16 vCPUs, summing to 18 min.", "r²SCAN DFPT permittivity and Born charges with their ground state (44 atoms, 24 k-points, further k-points of its own for the field's response): 17 s on 16 vCPUs (AMD EPYC).", "phono3py and FourPhonon, phonon Boltzmann transport with three-phonon scattering and randomly sampled four-phonon processes, after a fit of force constants to given forces (44 atoms, 90 three-phonon q-points): 17 min on 16 vCPUs (AMD EPYC).", "Together these used 9.5 vCPU-hours."]}}